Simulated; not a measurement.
{"formula": "Cs2NaUCl6", "space_group": "Fm-3m", "property": "orbital make-up of the electronic states", "method": {"name": "r²SCAN+U (U = 1 eV on uranium), with Löwdin's projections of the states", "program": "dft", "known_error": "We haven't tested it with a U on an f shell, and without a U another choice of orbitals often changes a share by 10 to 60% of itself, and typically moves a centre by 0.1 eV, or by 0.3 for an early metal's d and 0.7 for a metal's p."}, "notes": ["The DFT code projects the states on free atoms' orbitals, made orthogonal by Löwdin's method, and our own script averages over energy, so counts and shares are approximate.", "A shell's centre is the mean energy of the middle 80% of its filled states, over all its element's atoms, and its marks are the means around their 10% and 90% points. Its count includes its share of the bonds, so a formally empty shell has one too.", "Energies are from the valence-band top, and states are counted down to −12 eV, or −17 for Cs 5p, U 6d and Cl 3p. A shell may have gaps between its marks, so its centre is a mean and needn't be a level. Weight in a distant band can pull a mark far out, and the centre too.", "The U lowers the filled states of the shell that it acts on and raises the empty ones, so these figures depend on its size.", "In reality the 5f states of U are much changed by spin–orbit coupling and by correlation, which are left out, so their figures are only a rough guide.", "The shares of the highest filled and the lowest empty state are means over any states that are degenerate with them. Those within 0.3 eV can differ, since a flatter band nearby can outweigh that state.", "The rest of the states lies in shells that aren't named, such as most elements' outer s, or in no orbital, as between the atoms. Most metals' empty p shells aren't projected on, so their neighbours' counts and shares take in part of that weight.", "The empty d shell of Cs isn't projected on, so the other atoms' shares take in part of that weight.", "The d shell of U is wide enough to take in part of the neighbours' states, so its weight in the filled states can be too high.", "These states are calculated without spin–orbit coupling, which would split Cs 5p.", "The remaining notes are on the crystal's structure and ground state.", "The ground state's moments on uranium are the spins alone, without the orbital moments that spin–orbit coupling brings. The real moments on uranium, and their order, may be quite different, or they may vanish.", "In our tests on UO₂, CeO₂ and CeF₃, the gap in r²SCAN+U was about 1 to 3 eV too narrow (against the measured gaps in Chen and Kaltsoyannis, J. Phys. Chem. C 126, 11426, 2022; Lukens et al., Chemical Science, 2023; and Itoh et al., Journal of Luminescence, 2009).", "With spin–orbit coupling a gap in r²SCAN+U is usually too narrow, so it needn't be nearer the real one than the gap without.", "r²SCAN+U can choose the wrong magnetic order, or give one to a crystal that really has none."], "caution": "The crystal's structure or ground state is in some doubt; see the notes after the results.", "structure": {"cell": {"a": 10.972}, "sites": [["Cs", "8c", 0.25, 0.25, 0.25], ["Na", "4a", 0, 0, 0], ["U", "4b", 0.5, 0.5, 0.5], ["Cl", "24e", 0.2495, 0, 0]], "relaxed_in": "r²SCAN+U (U = 1 eV on uranium)", "starting_structure": "a calculated one from the Materials Project"}, "values": {"filled_shells": {"Cs 5p": {"electrons_per_atom": 6.0, "centre_eV": -9.32, "lower_mark_eV": -9.4, "upper_mark_eV": -9.3}, "U 6d": {"electrons_per_atom": 1.7, "centre_eV": null, "lower_mark_eV": null, "upper_mark_eV": -4.3}, "U 5f": {"electrons_per_atom": 3.3, "centre_eV": -0.13, "lower_mark_eV": -2.5, "upper_mark_eV": 0.0}, "Cl 3p": {"electrons_per_atom": 5.6, "centre_eV": -4.18, "lower_mark_eV": -5.1, "upper_mark_eV": -3.6}}, "shares_within_0.3_eV_of_the_valence_band_top_percent": {"U 5f": 95, "Cl 3p": 4, "the rest": 1}, "shares_within_0.3_eV_of_the_conduction_band_bottom_percent": {"U 5f": 62, "U 6d": 23, "Cl 3p": 6, "the rest": 9}, "shares_of_the_highest_filled_state_percent": {"U 5f": 95, "Cl 3p": 5}, "shares_of_the_lowest_empty_state_percent": {"U 6d": 71, "Cl 3p": 11, "the rest": 18}, "other_spins_edge_below_the_valence_band_top_eV": 3.36, "other_spins_edge_above_the_conduction_band_bottom_eV": 0.18, "top_and_bottom_have_opposite_spins": false}, "ground_state": {"method": "r²SCAN+U", "program": "dft", "energy_above_hull_meV_per_atom": 0, "magnetic_order": "ferromagnetic", "kind_of_order_is_decided_in_this_method": false}, "notes_on_the_results": {"notes": ["Part of U 6d lies far down, among the s bands, which pull its lower mark down to −16.4 eV, and can pull its centre too, which comes out at −6.88 eV, so neither is given as a value.", "The highest energy at which Cs 5p holds most of the states is −9.27 eV, and the next band begins 3.45 eV above that.", "The remaining notes are on the crystal's structure and ground state.", "The magnetic order is undecided, since the lowest states are too close to rank with confidence. The spins lie 7.8 Å or more apart and hardly couple, so they would be paramagnetic at all but the lowest temperatures.", "The gap depends on the order: in r²SCAN+U and on the same k-points, another state, with opposed spins and no net moment, has a gap that is 0.11 eV wider.", "The electrons with a U may settle in several states, and this is the lowest that a search found in this cell."]}, "run_times": {"this_property": ["r²SCAN+U single point with density of states (10 atoms, 4×4×4 k-mesh, 9×9×9 k-mesh for the density of states, spin-polarised): 18 s on 16 vCPUs (AMD EPYC)."]}}